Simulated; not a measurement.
{"formula": "TiCl2", "space_group": "P-3m1", "property": "Bader charges", "method": {"name": "r²SCAN+U+rVV10 (U = 1.4 eV on Ti), with Bader's analysis of the density", "program": "our DFT code", "known_error": "In our tests on over 100 crystals, our DFT code's and VASP's mean charges of an element differed by 0.01 e in the median, and by about 0.3 e at most, in perchlorates, where our DFT code's match a calculation with all the electrons."}, "notes": ["A Bader charge is not an oxidation state: in a salt it's usually smaller, and in an alloy it also counts how the atoms share the space.", "Our own script averages the atoms' charges, and gives any maximum of the density on a bond between two like atoms of a non-metal or metalloid to those atoms.", "The remaining notes are on the crystal's structure and ground state.", "In our tests on five chlorides and bromides, the gap in r²SCAN with a U was up to 1.5 eV too narrow.", "r²SCAN+U+rVV10 can choose the wrong magnetic order, or give one to a crystal that really has none."], "caution": "The crystal's structure or ground state is in some doubt; see the notes after the results.", "structure": {"cell": {"a": 3.705, "c": 5.792}, "sites": [["Ti", "1a", 0, 0, 0], ["Cl", "2d", "1/3", "2/3", 0.2416]], "relaxed_in": "r²SCAN+U+rVV10 (U = 1.4 eV on Ti)", "starting_structure": "a calculated one from the Materials Project"}, "values": {"mean_charges_e": {"Ti": 1.54, "Cl": -0.77}, "mean_basin_volumes_Å3": {"Ti": 11.7, "Cl": 28.6}}, "ground_state": {"method": "r²SCAN+U+rVV10", "program": "our DFT code", "energy_above_hull_meV_per_atom": 0, "magnetic_order": "antiferromagnetic", "kind_of_order_is_decided_in_this_method": false}, "notes_on_the_results": {"notes": ["The remaining notes are on the crystal's structure and ground state.", "The crystal's relaxation moved far from the starting structure.", "The lowest calculated mixture of competing phases rests on the fitted energy of Ti, with which that metal's compounds are usually off by 0.1 eV for each of its atoms, and seldom by over 0.3. Alloys and other metal-rich compounds of Ti are left out in r²SCAN+U+rVV10, and one of them might lower the mixture.", "The magnetic order is undecided, since the states that were compared may fill their orbitals differently.", "In its magnetic order, a distortion strains the crystal by up to 0.6%, which is averaged out in the structure that is given."]}, "run_times": {"this_property": ["Our DFT code, r²SCAN+U+rVV10 single point with Bader charges (6 atoms, 280 k-points, spin-polarised): 15 s on 16 vCPUs (AMD EPYC)."]}}